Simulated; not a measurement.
{"material": "amorphous Si₃₁Se₆₄Te₅", "family": "infrared chalcogenide glasses", "design": {"base": "Se", "second": "Te", "second_percent": 5, "third": "Si", "third_percent": 31, "fourth": null, "fourth_percent": 0}, "nominal_atomic_percent": {"Se": 64.0, "Si": 31.0, "Te": 5.0}, "method": "One cell of this glass, which learned potentials quenched from the melt and DFT then relaxed. One cell's values scatter about the glass's. The melts were cooled under a load, which was chosen to bring six trial glasses near their measured densities. So fast a quench leaves more disorder than a real glass has, and the composition may really crystallise or unmix. VASP then calculated the cells in r²SCAN+rVV10 at one k-point, without spin. A cell counts as relaxed if no force is over 0.15 eV/Å. A learned potential proposes how the ions follow a strain or a field, and directions in which it slides are pinned. That can leave one cell's modulus a fifth too high. The moduli are Voigt's averages, an upper bound. Neighbours are counted within 0.4 Å of the sum of their covalent radii but not across four-membered rings, and their means are over the atoms. The mean bond length averages each kind of bond's median. The formation energy is from the elements' crystals and molecules, whose runs had their own cutoff and k-meshes, with no correction. The electrons' responses are plain r²SCAN's. The spectrum is of independent electrons on a finer mesh, with the empty bands raised by HSE06's shift. Tauc's line is fitted where α is 100,000 to 400,000 per cm. The index is at 1550 nm, from that spectrum alone. The index leaves out the defects' absorption, below the Tauc gap or under 0.25 eV in r²SCAN. A nearly gapless cell's index can be a fifth from the others'.", "check_against_measurements": {"summary": "Against measurements on chalcogenide films and glasses, this method's mean error, and its root-mean-square error in a change, were: density 3% low and 4% (32 cases, and 1 with no value); Young's modulus 14% low and 20% (32 cases); index 7% high and 11% (18 cases); dielectric constant κ 4% high and 24% (8 cases, and 2 with no value); Tauc gap 22% low and 29% (27 cases). Over amorphous materials of all sorts, they were 1% high and 2% for 50 bond lengths, and 1% high and 13% for 53 coordination numbers. Between like materials the Tauc gap did no better than predicting no change. There were too few cases to judge dielectric constant κ. No formation energy or thermal conductivity was compared.", "properties": {"density": {"bar": "met", "least_change_taken_as_resolved": "10%"}, "Young's modulus": {"bar": "missed, with an error in a change of 20%, against a bar of 13% and 44% for predicting no change", "least_change_taken_as_resolved": "22%"}, "refractive index": {"bar": "missed, with an error in a change of 11%, against a bar of 3.5% and 22% for predicting no change", "least_change_taken_as_resolved": "13%"}, "mean bond length": {"bar": "missed, with an error in a change of 2.7% among films, against a bar of 2% and 22% for predicting no change", "least_change_taken_as_resolved": "4%"}, "mean coordination number": {"bar": "missed, with an error in a change of 13% (15% among films), against a bar of 10% and 69% for predicting no change", "least_change_taken_as_resolved": "17%"}}, "failed": {"Tauc gap, between like materials": "an error in a change of 29%, against a bar of 9% and 24% for predicting no change"}}, "atoms_in_the_cell": {"Se": 64, "Si": 31, "Te": 5}, "density_g_per_cm3": 3.346, "youngs_modulus_gpa": 11.648, "mean_coordination": 2.62, "mean_bond_length_angstrom": 2.309, "formation_energy_ev_per_atom": -0.36, "bulk_modulus_gpa": 7.636, "shear_modulus_gpa": 4.675, "failures": [], "structure_from_the_learned_potential": {"cubic_cell_side_angstrom": 14.687, "positions_angstrom": {"Se": [[12.234, 12.249, 2.676], [1.676, 14.663, 7.138], [7.303, 14.476, 7.33], [13.145, 9.041, 6.778], [2.954, 13.373, 10.599], [9.825, 9.952, 5.914], [5.004, 0.126, 7.833], [1.774, 14.288, 14.533], [3.738, 11.343, 13.45], [0.032, 10.099, 1.57], [9.36, 0.11, 2.048], [8.77, 5.493, 2.87], [13.322, 5.284, 7.116], [13.876, 6.404, 0.919], [1.526, 4.383, 13.623], [7.965, 5.376, 11.702], [13.171, 0.981, 1.45], [0.51, 7.141, 4.289], [3.725, 8.927, 6.052], [14.076, 13.368, 9.898], [8.748, 11.393, 2.71], [3.347, 12.495, 5.263], [10.072, 0.143, 9.538], [1.418, 7.231, 7.952], [10.658, 3.995, 9.967], [9.929, 13.301, 13.048], [11.556, 10.61, 10.802], [9.104, 1.931, 12.811], [6.793, 12.905, 14.588], [6.081, 13.999, 3.44], [6.682, 13.516, 10.877], [12.192, 0.376, 5.101], [10.263, 6.482, 6.196], [2.054, 3.632, 7.926], [0.765, 13.84, 3.401], [14.526, 8.863, 12.961], [13.304, 2.014, 8.401], [0.056, 2.491, 5.114], [5.0, 11.031, 8.711], [3.594, 4.455, 10.805], [2.726, 7.798, 0.548], [9.994, 7.72, 9.412], [1.336, 11.144, 7.892], [3.742, 1.567, 5.043], [6.367, 2.782, 2.805], [11.288, 10.179, 14.485], [6.351, 4.41, 5.908], [11.327, 6.991, 12.479], [6.699, 11.299, 5.648], [7.057, 2.499, 9.733], [10.414, 13.522, 5.489], [3.16, 4.863, 4.077], [14.443, 5.112, 10.602], [9.641, 2.992, 5.144], [7.087, 8.282, 7.731], [4.794, 10.637, 2.265], [7.002, 7.937, 4.261], [13.64, 12.492, 13.368], [1.795, 2.591, 1.877], [12.482, 4.633, 3.57], [12.615, 1.251, 12.101], [3.718, 14.227, 1.269], [1.349, 1.582, 11.108], [11.666, 8.316, 3.213]], "Si": [[10.324, 8.779, 11.431], [0.727, 0.567, 1.606], [4.886, 3.436, 4.45], [13.312, 6.729, 3.07], [2.086, 2.817, 4.096], [10.025, 5.975, 10.881], [10.484, 0.438, 11.765], [8.717, 3.335, 11.03], [4.645, 12.216, 0.508], [0.501, 8.233, 0.342], [10.192, 13.035, 3.257], [7.665, 13.252, 1.933], [11.434, 8.47, 5.455], [7.749, 3.887, 4.194], [1.425, 13.214, 8.906], [7.772, 0.327, 9.49], [0.48, 5.203, 8.458], [0.612, 1.978, 7.293], [13.577, 10.441, 14.323], [13.227, 14.205, 3.214], [4.914, 13.195, 9.448], [14.0, 0.938, 10.315], [1.468, 3.86, 11.417], [10.398, 4.951, 4.307], [3.483, 5.368, 12.912], [8.477, 8.096, 5.968], [14.416, 7.167, 6.45], [5.964, 9.177, 5.916], [5.221, 11.974, 4.042], [3.455, 11.023, 7.004], [11.554, 11.728, 12.821]], "Te": [[5.364, 4.548, 14.401], [6.032, 6.974, 0.804], [8.089, 9.406, 12.492], [3.418, 7.881, 12.785], [8.482, 7.79, 0.023]]}}, "structure_relaxed_by_dft": {"cubic_cell_side_angstrom": 14.823, "positions_angstrom": {"Se": [[12.293, 12.323, 2.709], [1.602, 14.776, 7.086], [7.55, 14.68, 7.184], [13.245, 9.001, 6.9], [3.217, 13.852, 10.538], [9.935, 10.027, 5.916], [5.257, 0.206, 7.708], [1.73, 14.267, 14.787], [3.689, 11.44, 13.641], [14.787, 10.205, 1.618], [9.407, 0.048, 1.991], [8.814, 5.593, 2.905], [13.449, 5.25, 7.196], [14.003, 6.487, 0.997], [1.477, 4.589, 13.776], [8.095, 5.285, 11.897], [13.254, 0.882, 1.447], [0.495, 7.126, 4.364], [3.799, 9.061, 6.229], [14.476, 13.538, 10.147], [8.775, 11.481, 2.689], [3.407, 12.591, 5.281], [10.291, 0.14, 9.527], [1.432, 7.206, 7.985], [10.887, 4.046, 10.176], [10.001, 13.375, 13.085], [11.629, 10.627, 10.955], [9.164, 1.822, 12.794], [6.759, 13.039, 14.725], [6.129, 14.12, 3.458], [6.92, 13.731, 10.769], [12.186, 0.391, 5.054], [10.324, 6.558, 6.246], [2.065, 3.606, 8.078], [0.685, 13.935, 3.512], [14.654, 8.917, 13.162], [13.471, 1.982, 8.512], [0.058, 2.534, 5.188], [5.164, 11.28, 8.744], [3.536, 4.629, 10.943], [2.737, 7.888, 0.626], [10.015, 7.719, 9.589], [1.496, 11.349, 8.072], [3.745, 1.57, 5.013], [6.42, 2.829, 2.774], [11.365, 10.256, 14.649], [6.341, 4.398, 5.896], [11.375, 7.065, 12.669], [6.791, 11.404, 5.648], [7.339, 2.566, 9.603], [10.439, 13.649, 5.458], [3.163, 4.855, 4.019], [14.534, 5.176, 10.677], [9.672, 3.045, 5.146], [7.211, 8.459, 7.82], [4.932, 10.718, 2.3], [7.018, 7.976, 4.366], [13.719, 12.55, 13.506], [1.702, 2.53, 1.905], [12.551, 4.709, 3.683], [12.711, 1.167, 12.182], [3.656, 14.24, 1.419], [1.291, 1.71, 11.416], [11.814, 8.395, 3.291]], "Si": [[10.358, 8.825, 11.585], [0.672, 0.476, 1.676], [4.9, 3.435, 4.408], [13.422, 6.778, 3.144], [2.067, 2.818, 4.106], [10.124, 5.989, 11.076], [10.592, 0.351, 11.785], [8.892, 3.32, 11.074], [4.632, 12.289, 0.547], [0.503, 8.33, 0.417], [10.232, 13.122, 3.222], [7.684, 13.349, 1.915], [11.539, 8.517, 5.528], [7.778, 3.943, 4.186], [1.601, 13.471, 8.972], [8.009, 0.383, 9.36], [0.47, 5.193, 8.545], [0.628, 1.984, 7.354], [13.659, 10.503, 14.49], [13.281, 14.284, 3.242], [5.13, 13.47, 9.369], [14.19, 0.969, 10.452], [1.432, 3.999, 11.587], [10.429, 5.016, 4.345], [3.461, 5.535, 13.07], [8.551, 8.189, 6.026], [14.533, 7.142, 6.519], [6.042, 9.292, 6.003], [5.296, 12.085, 4.064], [3.568, 11.205, 7.088], [11.628, 11.78, 12.959]], "Te": [[5.32, 4.628, 14.523], [6.052, 7.012, 0.866], [8.203, 9.583, 12.706], [3.431, 8.048, 13.006], [8.476, 7.918, 0.092]]}}, "run_times": ["melt and quench on a learned NEP in LAMMPS, and an anneal on PET-MAD-S 1.6, 6 runs (100 atoms): 884 to 1,286 s each on 4 vCPUs (AMD EPYC, Intel Xeon).", "r²SCAN+rVV10 relaxation in VASP, 6 runs (100 atoms): 302 to 1,863 s each on 16 vCPUs (AMD EPYC, Intel Xeon).", "r²SCAN response to a field in VASP, 4 runs (100 atoms): 955 to 6,604 s each on 16 vCPUs (AMD EPYC, Intel Xeon).", "r²SCAN+rVV10 force constants in VASP, 4 runs (100 atoms): 503 to 4,908 s each on 16 vCPUs (AMD EPYC, Intel Xeon).", "r²SCAN+rVV10 elastic constants in VASP, 6 runs (100 atoms): 736 to 1,434 s each on 16 vCPUs (AMD EPYC, Intel Xeon).", "HSE06 levels in VASP, 4 runs (100 atoms): 136 to 361 s each on 16 vCPUs (AMD EPYC, Intel Xeon).", "r²SCAN optical spectrum in VASP, 4 runs (100 atoms): 470 to 943 s each on 16 vCPUs (AMD EPYC, Intel Xeon)."]}